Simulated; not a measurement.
{"formula": "Na3Bi2VSe6", "space_group": "C2/m", "property": "electric field gradients and quadrupole couplings", "method": {"name": "r²SCAN+rVV10", "program": "dft", "known_error": "In our tests on 74 crystals, none a known magnet or with a U, 83 quadrupole couplings lay typically 10% from the measured ones, but small ones can be far off, and in four salts with nearly degenerate d orbitals Fe's Mössbauer splittings were mostly 1.6 to 3 times too large."}, "notes": ["The gradients are for atoms at rest. Vzz is the tensor's principal value of largest size. A coupling is the size of eQVzz/h, for the isotope's tabulated quadrupole moment Q (Stone, IAEA, INDC(NDS)-0833, 2021, and for Bi arXiv:2503.19488). A site's number counts its element's sites in the structure's order. The gradients are calculated with harder PAW data than usual, which can change the gradients at elements other than Bi by about a tenth.", "Spin–orbit coupling is left out, which can move the gradients at and beside Bi. In our tests it moved some heavy elements' by next to nothing, and Bi's in Bi₂Se₃ by over half.", "The remaining notes are on the crystal's structure and ground state.", "Without spin–orbit coupling, the gap in r²SCAN+rVV10 of a compound of Pb, Bi or Po can be far wider than the real one, as it is in PbTe and Bi₂Te₃.", "r²SCAN+rVV10 can choose the wrong magnetic order, or give one to a crystal that really has none."], "caution": "The crystal's structure or ground state is in some doubt; see the notes after the results.", "structure": {"cell": {"a": 7.04, "b": 12.201, "c": 7.254, "beta": 108.97}, "sites": [["Na", "2a", 0, 0, 0], ["Na", "4g", 0, 0.3231, 0], ["Bi", "4h", 0, 0.1656, 0.5], ["V", "2d", 0, 0.5, 0.5], ["Se", "4i", 0.277, 0, 0.7273], ["Se", "8j", 0.2285, 0.3479, 0.7284]], "relaxed_in": "r²SCAN+rVV10", "starting_structure": "a calculated one from the Alexandria database"}, "values": {"sites": {"Na1": {"Vzz_1e21_V_per_m2": 0.74, "asymmetry": 0.6, "isotope": "23Na", "quadrupole_coupling_size_MHz": 1.86, "highest_NQR_line_MHz": 0.982}, "Na2": {"Vzz_1e21_V_per_m2": -0.31, "asymmetry": 0.53, "isotope": "23Na", "quadrupole_coupling_size_MHz": 0.791, "highest_NQR_line_MHz": 0.413}, "Bi": {"Vzz_1e21_V_per_m2": 2.9, "asymmetry": 0.69, "Vzz_axis": "at 56° to its shortest bond (to Se)", "isotope": "209Bi", "quadrupole_coupling_size_MHz": 29.6, "highest_NQR_line_MHz": 4.74}, "V": {"Vzz_1e21_V_per_m2": -7.18, "asymmetry": 0.08, "isotope": "51V", "quadrupole_coupling_size_MHz": 9.02, "highest_NQR_line_MHz": 1.93}, "Se1": {"Vzz_1e21_V_per_m2": -7.03, "asymmetry": 0.5}, "Se2": {"Vzz_1e21_V_per_m2": -7.39, "asymmetry": 0.39}}}, "ground_state": {"method": "r²SCAN+rVV10", "program": "dft", "energy_above_hull_meV_per_atom": 26, "magnetic_order": "ferromagnetic"}, "notes_on_the_results": {"notes": ["By Löwdin's projections, Bi's p orbital along the axis of Vzz holds 0.76 electrons, and the two across it 0.76 each on average. These counts move charge from anions to cations, so they compare only between sites with like neighbours, and to about 0.03 electron. In our tests an imbalance of under 0.2 electron followed the gradient poorly.", "The gradients are those of the magnetic state, whose order, uneven filling of the orbitals or slight distortion can give a site a gradient or an asymmetry that the structure's symmetry forbids. Where it makes a site's atoms differ, the largest is given. Vzz runs from −7.39 to −5.73 at Se2. An NQR line leaves out the hyperfine field of that order, which would split it.", "The remaining notes are on the crystal's structure and ground state.", "A distortion to a lower symmetry strains the crystal by up to 0.2% and shifts atoms by up to 0.02 Å, which is averaged out in the structure that is given."]}, "run_times": {"this_property": ["r²SCAN+rVV10 single point with electric field gradients (48 atoms, 48 k-points, spin-polarised, 800 eV cutoff): 14 min on 32 vCPUs (Intel Xeon).", "r²SCAN+rVV10 single point (48 atoms, 48 k-points, spin-polarised): 52 min on 32 vCPUs (Intel Xeon).", "Together these used 35 vCPU-hours."]}}